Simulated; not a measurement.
{"formula": "YbTe", "space_group": "Fm-3m", "property": "the elastic constants, and the bulk, shear and Young's moduli, in HSE06", "method": {"name": "small strains in HSE06, starting from the crystal as relaxed in HSE06", "program": "dft", "run_in": "HSE06", "as_run": ["The DFT code strained the relaxed crystal in HSE06. Its stresses aren't corrected for its coarse k-mesh, since r²SCAN may not hold this insulator's state."], "in_general": "The crystal is relaxed in HSE06, with D3 dispersion if its ground state is in HSE06+D3 or has layers, chains or molecules, and strained slightly along each independent direction, in its magnetic order. Each cell's atoms are relaxed on a coarse k-mesh, and r²SCAN's change of stress on a fine one corrects for that, except in magnetic, correlated or nearly gapless insulators. The moduli are Hill's means at 0 K. The DFT code relaxes the crystal and each strained cell's atoms, and gives the stresses. Our own scripts combine them and fit the constants."}, "notes": ["The DFT code strained the relaxed crystal in HSE06. Its stresses aren't corrected for its coarse k-mesh, since r²SCAN may not hold this insulator's state."], "values": {"bulk_modulus_in_HSE06_in_GPa": 38, "shear_modulus_in_HSE06_in_GPa": 27, "Young's_modulus_in_HSE06_in_GPa": 65}, "structure": {"cell": {"a": 6.4}, "sites": [["Yb", "4a", 0, 0, 0], ["Te", "4b", 0.5, 0.5, 0.5]], "relaxed_in": "HSE06", "starting_structure": "a measured one from the Crystallography Open Database"}, "notes_on_the_results": {"notes": ["Elastic constants in GPa (atoms relaxed under strains of about 1%): C₁₁ = 92.6, C₁₂ = 10.9, C₄₄ = 19.8.", "A polycrystal, by Hill's mean: bulk modulus 38.1 GPa, shear modulus 26.5 GPa, Young's modulus 64.6 GPa, Poisson's ratio 0.22."]}, "run_times": {"this_calculation": ["HSE06 relaxation in a fixed cell for the elastic constants, 3 runs (2 atoms, 9×9×9 k-mesh, 1 step): 1.8 to 2.8 min each on 16 vCPUs (Intel Xeon), summing to 7.1 min."]}}